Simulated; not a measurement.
{"formula": "GeAsSe", "space_group": "Pnna", "property": "point defect", "of": {"defect": "interstitial H"}, "method": {"name": "HSE06 supercell at one k-point, with the atoms relaxed from where r²SCAN+rVV10 left them after a search in PBEsol, and corrected for its size, with r²SCAN+rVV10's changes of energy in a larger supercell of 96 atoms", "program": "VASP 6.6.1, with our DFT code for the band gap and the permittivities, and pydefect 0.10.1 for the correction", "known_error": "Hydrogen's levels were 0.09 eV from measured ones on average in eight semiconductors; those tests had no larger supercell and no relaxation in the hybrid."}, "notes": ["Charges from +1 to −1 were calculated, in a supercell of 48 atoms whose images lie 10.2 Å apart. There, at one mean-value k-point, away from Γ, VASP relaxed 31 defect structures with PBEsol, and then, with r²SCAN+rVV10, the best at each charge that the defect held. A relaxation stops, often at its first step in the second functional, once it is predicted to gain under 4 meV more in the first or 8 meV in the second, and that gain is counted. One that runs out of steps may have up to 50 meV left. The size correction (after Kumagai and Oba) uses a static permittivity of 7.4 to 12.9 by axis.", "Only its likeliest places were calculated, so a lower one may have been missed. Only the nearest neighbours are listed, so longer bonds may be left out.", "The remaining notes are on the crystal's structure and ground state.", "The gap in r²SCAN+rVV10 is typically 20 to 30% too narrow, by our tests."], "structure": {"cell": {"a": 5.085, "b": 10.188, "c": 11.907}, "sites": [["Ge", "4c", 0.25, 0, 0.2343], ["Ge", "4d", 0.7052, 0.25, 0.25], ["As", "8e", 0.0785, 0.5855, 0.8688], ["Se", "8e", 0.0716, 0.6566, 0.39]], "relaxed_in": "r²SCAN+rVV10", "starting_structure": "a measured one from the Crystallography Open Database"}, "values": {"host_band_gap_eV": 2.31, "stable_charges": [1, -1], "transition_levels": [{"charges": "+1/-1", "above_valence_band_eV": 1.74, "below_conduction_band_eV": 0.57}]}, "ground_state": {"method": "r²SCAN+rVV10", "program": "our DFT code", "energy_above_hull_meV_per_atom": 0, "magnetic_order": "none"}, "notes_on_the_results": {"notes": ["VASP then relaxed the perfect cell and three of the defect's structures in HSE06, on the same lattice but without dispersion forces. The perfect cell's atoms moved by up to 0.03 Å, which gained 0.04 eV, and the defect's structures were given the same moves beforehand. The valence-band top is the perfect cell's highest level, moved by r²SCAN's step from its k-point to the true top. The gap of 2.31 eV is HSE06's by our DFT code on r²SCAN's structure, plus the 0.04 eV by which relaxing widened it at the cell's k-point.", "With r²SCAN+rVV10, VASP also relaxed the states that are stable or nearly so in a larger supercell, of 96 atoms whose images lie 14.4 Å apart, and corrected them likewise. That changed their energies by −0.01 eV at +1, −0.04 eV at 0 and +0.08 eV at −1. HSE06 wasn't run in that cell, and its energies at those charges are given the same changes.", "As the Fermi level rises through the gap, the defect's charge goes from +1 to −1. (+1/−1) lies 1.74 eV above the valence-band top and 0.57 eV below the conduction-band bottom. It takes more than one electron at once (negative U), and there the charge 0 lies 0.25 eV higher.", "Counting from the valence-band top, the study from r²SCAN+rVV10's energies, in HSE06's gap of 2.27 eV on r²SCAN's structure, has (+1/−1) at 1.60 eV.", "At a charge of +1, it has 1 As at 1.51 Å. At a charge of −1, it has 1 As at 1.56 Å.", "The defect's own relaxation in HSE06 gained 0.01 eV at +1, 0.07 eV at 0 and 0.03 eV at −1.", "From H₂ gas at 1000 K and 1 bar, whatever else that would form, H⁺ costs 0.14 eV with the Fermi level at the valence-band top.", "The following capture's numbers are only for information, and aren't settled, since one of its two states isn't counted as stable. At a charge of −1 the defect can capture a hole from the valence-band top, which frees 1.48 eV. The atoms then move, by 5.9 amu^½ Å in mass-weighted distance, and give 0.44 eV to phonons, so the emission peaks at 1.05 eV. Of that relaxation, 0.03 eV is the correction for the cell's size, mostly for the ions' polarisation beyond it. The motion and its forces are only those within the cell. By the forces that set off that motion, the phonons' mean energy is 20 meV, and so the Huang–Rhys factor is 21. That makes the band 0.22 eV wide at half its height in the cold, and 0.36 eV at 300 K. The two states' parabolas cross 0.63 eV up, which is the classical barrier to capture without light. Any error in HSE06's gap passes into these energies. This capture is at the level (0/−1), 1.48 eV above the valence-band top and 0.82 eV below the conduction-band bottom. That isn't among the levels above, since the state at a charge of 0 misses being stable by 0.25 eV where it comes nearest. In that state, with one unpaired electron and 42% of the atoms' spin on one Ge and one As, it has 1 As at 1.57 Å."]}, "run_times": {"this_property": ["Our DFT code, r²SCAN single point (24 atoms, 16 k-points): 13 s on 4 vCPUs (AMD EPYC).", "Our DFT code, r²SCAN single point (24 atoms, 72 k-points): 9 s on 16 vCPUs (AMD EPYC).", "Our DFT code, r²SCAN single point with band energies, 3 runs (24 atoms, 16 k-points): from 11 s (bands at 36 k-points) to 13 s (bands at 52 k-points) on 16 vCPUs (AMD EPYC), summing to 36 s.", "Our DFT code, r²SCAN single point with band energies (24 atoms, 32 k-points, bands at 4 k-points): 28 s on 4 vCPUs (AMD EPYC).", "Our DFT code, HSE06 single point with band energies (24 atoms, 20 k-points, bands at 10 k-points): 6.6 min on 32 vCPUs (AMD EPYC).", "Our DFT code, r²SCAN DFPT Γ-point phonons, permittivity and Born charges with their ground state (24 atoms, 36 k-points, further k-points of its own for the field's response): 2.3 min on 16 vCPUs (AMD EPYC).", "pydefect, finite-size charge corrections, 35 runs: 2 to 4 s each on 4 vCPUs, summing to 76 s.", "Its runs, timed or not, include those on the perfect crystal, and the semilocal search for the defect's structures."]}}